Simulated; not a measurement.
{"formula": "CsLi2TlCl6", "space_group": "Cm", "property": "orbital make-up of the electronic states", "method": {"name": "r²SCAN+rVV10, with Löwdin's projections of the states", "program": "our DFT code", "known_error": "In our tests on 61 crystals, our DFT code and VASP agreed within 0.05 eV on a centre and 1 point on a share nine times in ten, but another choice of orbitals often changes a share by 10 to 60% of itself, and typically moves a centre by 0.1 eV, or by 0.3 for an early metal's d and 0.7 for a metal's p."}, "notes": ["Our DFT code projects the states on free atoms' orbitals, made orthogonal by Löwdin's method, and our own script averages over energy, so counts and shares are approximate.", "A shell's centre is the mean energy of the middle 80% of its filled states, over all its element's atoms, and its marks are the means around their 10% and 90% points. Its count includes its share of the bonds, so a formally empty shell has one too.", "Energies are from the valence-band top, and states are counted down to −17 eV. A shell may have gaps between its marks, so its centre is a mean and needn't be a level. Weight in a distant band can pull a mark far out, and the centre too.", "The shares of the highest filled and the lowest empty state are means over any states that are degenerate with them. Those within 0.3 eV can differ, since a flatter band nearby can outweigh that state.", "The rest of the states lies in shells that aren't named, such as most elements' outer s, or in no orbital, as between the atoms. Most metals' empty p shells aren't projected on, so their neighbours' counts and shares take in part of that weight.", "The empty d shell of Cs isn't projected on, so the other atoms' shares take in part of that weight.", "These states are calculated without spin–orbit coupling, which would split Cs 5p and Tl 6p.", "The remaining notes are on the crystal's structure and ground state.", "The gap of a halide in r²SCAN+rVV10 is typically 25 to 35% too narrow, by our tests."], "values": {"filled_shells": {"Cs 5p": {"electrons_per_atom": 6.0, "centre_eV": -5.67, "lower_mark_eV": -5.7, "upper_mark_eV": -5.5}, "Tl 6s": {"electrons_per_atom": 1.0, "centre_eV": -5.56, "lower_mark_eV": -12.3, "upper_mark_eV": -4.8}, "Tl 6p": {"electrons_per_atom": 1.3, "centre_eV": null, "lower_mark_eV": null, "upper_mark_eV": -1.7}, "Cl 3p": {"electrons_per_atom": 5.6, "centre_eV": -1.07, "lower_mark_eV": -2.7, "upper_mark_eV": -0.3}}, "shares_within_0.3_eV_of_the_valence_band_top_percent": {"Cl 3p": 98, "the rest": 2}, "shares_within_0.3_eV_of_the_conduction_band_bottom_percent": {"Cl 3p": 45, "Tl 6s": 43, "the rest": 11}, "shares_of_the_highest_filled_state_percent": {"Cl 3p": 99, "the rest": 1}, "shares_of_the_lowest_empty_state_percent": {"Tl 6s": 43, "Cl 3p": 42, "the rest": 15}}, "structure": {"cell": {"a": 11.951, "b": 7.282, "c": 8.733, "beta": 132.17}, "sites": [["Cs", "2a", 0, 0, 0], ["Li", "2a", 0.2795, 0, 0.6688], ["Li", "2a", 0.5136, 0, 0.2967], ["Tl", "2a", 0.8178, 0, 0.3422], ["Cl", "2a", 0.0876, 0, 0.6811], ["Cl", "2a", 0.5078, 0, 0.014], ["Cl", "4b", 0.2327, 0.2692, 0.4865], ["Cl", "4b", 0.3249, 0.2439, 0.154]], "relaxed_in": "r²SCAN+rVV10", "starting_structure": "a calculated one from the Alexandria database"}, "ground_state": {"method": "r²SCAN+rVV10", "program": "our DFT code", "energy_above_hull_meV_per_atom": 55, "magnetic_order": "none"}, "notes_on_the_results": {"notes": ["Part of Tl 6p lies far down, among the s bands, which pull its lower mark down to −13.6 eV, and can pull its centre too, which comes out at −6.46 eV, so neither is given as a value.", "The highest energy at which Cs 5p holds most of the states is −5.59 eV, and the next band begins 0.30 eV above that."]}, "run_times": {"this_property": ["Our DFT code, r²SCAN+rVV10 single point with density of states (10 atoms, 5×5×5 k-mesh, 10×10×10 k-mesh for the density of states): 63 s on 16 vCPUs (Intel Xeon)."]}}